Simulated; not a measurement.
{"material": "amorphous AlBO₃ on InAs", "family": "amorphous insulators on silicon, germanium and other cubic channels", "design": {"channel": "InAs", "host": "B", "guest": "Al", "share": 0.5, "nitrogen": 0}, "what": "one periodic stack of amorphous AlBO₃ and InAs(001), with two interfaces", "formula": "Al38In48As40B38O126", "method": "A stack is periodic, with two abrupt interfaces on InAs(001), and has no native oxide, interlayer, hydrogen or fixed charge. Both of the channel's faces end in In. The insulator has just enough extra anions to take the electrons of the faces' cut bonds. The insulator was melted and quenched between the faces by the learned potential PET-MAD, with every mass set to 25 u, under restraints that keep the channel whole, its back bonds free of anions, the anions apart and the film unpolarised. Then r²SCAN relaxed it for up to about eight steps at one k-point, with the channel's inner planes held, and lined up the two sides by the potentials at their atoms. The insulator's edges are medians over 6 cells of the glass alone, which PET-MAD quenched and r²SCAN relaxed. They are from PBE0 with 1/ε∞ of exact exchange, in one snapshot of PET-MAD's zero-point and 300 K vibrations. The channel's edges are HSE06's at r²SCAN's lattice, with the valence edge raised as spin–orbit coupling raises r²SCAN's. The code is our DFT code, but for the channel's lattice and spin–orbit shift and the glass's ε∞, which are VASP's.", "check_against_measurements": {"summary": "This method failed its check, against internal photoemission from one group on 12 channels and photoemission from seven groups on silicon. Between channels, a change in the insulator's conduction edge over the channel's valence edge was 0.68 eV off (root mean square), where 0.5 was allowed and predicting no change gives 0.70. A change of insulator was 0.69 eV off for electrons, against 0.64, and 0.87 for holes, against 0.92. Without silica, both were about twice as far off as predicting no change. Against internal photoemission, the conduction edges of insulators other than silica lay 0.5 eV too low on silicon, on average, and 0.5 eV too high on germanium. Barriers for holes were 0.7 eV too high on average, and Al₂O₃'s and HfO₂'s on silicon 0.9 to 2.3 eV too high. Nine of the alloy channels weren't compared, SiGe among them. The channel's gap, which the barrier for electrons subtracts, is unchecked, as are the density, the permittivity and the bonds.", "properties": {}}, "caveats": ["The potential feels no long-range field, and it sets where the ions near the interface end up, and so the interface's dipole. Melting eight pairs again in r²SCAN moved their mean barriers by up to 0.7 eV, and the standard errors leave that out.", "A stack has a gap if r²SCAN gives it over 0.3 eV at its one k-point. The others are averaged in, and the mean is unsound if they are the majority.", "By our own rule, a cell is partly crystallised if its cations' strongest Bragg peak is over half a perfect crystal's. Glassy ones have 0.15 to 0.4 of it, and some lie between.", "The hybrid's gaps of these glasses can miss those of real films by about 2 eV either way. Silica's is 9.9 eV against a measured 8.9 (Afanas'ev and Stesmans, 2000)."], "against_photoemission": "This very pair wasn't compared. In the check's Al₂O₃ on InAs, the insulator's conduction edge over the channel's valence edge is 0.26 eV above one group's measured value, and the barrier for holes is 0.80 eV above what follows from that group's gap of the insulator. This design may miss by another amount.", "this_stack": {"electron_barrier_ev": 4.994, "hole_barrier_ev": 3.25, "r2scan_gap_at_one_k_point_ev": 1.342}, "mean_of_all_stacks": {"electron_barrier_ev": 4.861, "hole_barrier_ev": 3.383, "percent_with_a_gap": 100.0}, "partly_crystallised": false, "strongest_bragg_peak_of_the_cations": 0.132, "mean_atom_of_the_channel_faces": {"bonds_to_insulator_anions": 2.5, "bonds_to_insulator_cations": 0.062, "bonds_along_the_face": 0.0, "share_with_under_four_bonds": 0.0}, "largest_force_left_ev_angstrom": 0.342, "quench_ps": 14.1, "structure_from_learned_potential": {"lattice_angstrom": [[12.219, 0.0, 0.0], [0.0, 12.219, 0.0], [0.0, 0.0, 35.119]], "sites_fractional": [["In", 0.0016, 0.0248, 0.4337], ["In", 0.2584, 0.2608, 0.4435], ["In", 0.0032, 0.4977, 0.4156], ["In", 0.2427, 0.7403, 0.4307], ["In", 0.5304, 0.0336, 0.4239], ["In", 0.7629, 0.2681, 0.4351], ["In", 0.5119, 0.501, 0.4343], ["In", 0.7369, 0.7396, 0.4392], ["As", 0.1447, 0.3665, 0.388], ["As", 0.3716, 0.1396, 0.3921], ["As", 0.1198, 0.8816, 0.3935], ["As", 0.3837, 0.6258, 0.3916], ["As", 0.6327, 0.3793, 0.39], ["As", 0.8735, 0.1362, 0.3894], ["As", 0.6334, 0.8735, 0.3895], ["As", 0.8677, 0.6372, 0.3881], ["In", 0.0056, 0.2523, 0.3465], ["In", 0.2509, 0.0039, 0.3493], ["In", 0.0024, 0.757, 0.3473], ["In", 0.2584, 0.5049, 0.3469], ["In", 0.5023, 0.255, 0.3477], ["In", 0.7543, 0.0019, 0.3467], ["In", 0.5029, 0.7526, 0.3471], ["In", 0.7515, 0.5036, 0.3461], ["As", 0.125, 0.125, 0.3044], ["As", 0.375, 0.375, 0.3044], ["As", 0.125, 0.625, 0.3044], ["As", 0.375, 0.875, 0.3044], ["As", 0.625, 0.125, 0.3044], ["As", 0.875, 0.375, 0.3044], ["As", 0.625, 0.625, 0.3044], ["As", 0.875, 0.875, 0.3044], ["In", 0.0, 0.0, 0.2609], ["In", 0.25, 0.25, 0.2609], ["In", 0.0, 0.5, 0.2609], ["In", 0.25, 0.75, 0.2609], ["In", 0.5, 0.0, 0.2609], ["In", 0.75, 0.25, 0.2609], ["In", 0.5, 0.5, 0.2609], ["In", 0.75, 0.75, 0.2609], ["As", 0.125, 0.375, 0.2174], ["As", 0.375, 0.125, 0.2174], ["As", 0.125, 0.875, 0.2174], ["As", 0.375, 0.625, 0.2174], ["As", 0.625, 0.375, 0.2174], ["As", 0.875, 0.125, 0.2174], ["As", 0.625, 0.875, 0.2174], ["As", 0.875, 0.625, 0.2174], ["In", 0.0, 0.25, 0.174], ["In", 0.25, 0.0, 0.174], ["In", 0.0, 0.75, 0.174], ["In", 0.25, 0.5, 0.174], ["In", 0.5, 0.25, 0.174], ["In", 0.75, 0.0, 0.174], ["In", 0.5, 0.75, 0.174], ["In", 0.75, 0.5, 0.174], ["As", 0.125, 0.125, 0.1305], ["As", 0.375, 0.375, 0.1305], ["As", 0.125, 0.625, 0.1305], ["As", 0.375, 0.875, 0.1305], ["As", 0.625, 0.125, 0.1305], ["As", 0.875, 0.375, 0.1305], ["As", 0.625, 0.625, 0.1305], ["As", 0.875, 0.875, 0.1305], ["In", 0.9924, 0.0069, 0.0837], ["In", 0.2462, 0.2533, 0.0893], ["In", 0.0004, 0.4964, 0.0894], ["In", 0.2559, 0.747, 0.0874], ["In", 0.4997, 0.9997, 0.0893], ["In", 0.7569, 0.25, 0.0849], ["In", 0.4961, 0.5066, 0.0855], ["In", 0.7453, 0.7566, 0.0883], ["As", 0.1217, 0.3742, 0.0464], ["As", 0.3795, 0.1329, 0.0482], ["As", 0.1403, 0.8812, 0.046], ["As", 0.3804, 0.635, 0.0385], ["As", 0.6437, 0.4009, 0.0417], ["As", 0.8577, 0.1212, 0.0363], ["As", 0.6171, 0.8767, 0.0448], ["As", 0.8843, 0.6354, 0.05], ["In", 0.02, 0.2292, 0.0024], ["In", 0.2706, 0.0048, 0.0016], ["In", 0.0148, 0.7528, 0.0074], ["In", 0.2212, 0.5269, 0.0058], ["In", 0.5147, 0.2609, 0.0114], ["In", 0.6817, 0.0083, 0.9892], ["In", 0.5233, 0.7522, 0.9911], ["In", 0.7631, 0.548, 0.9987], ["Al", 0.6126, 0.1502, 0.7638], ["O", 0.0612, 0.4853, 0.9179], ["O", 0.0603, 0.2005, 0.7992], ["Al", 0.5015, 0.4591, 0.7243], ["B", 0.2586, 0.5257, 0.559], ["O", 0.5449, 0.9102, 0.9591], ["O", 0.525, 0.1543, 0.9085], ["O", 0.2227, 0.051, 0.6567], ["O", 0.1773, 0.2723, 0.8455], ["B", 0.1607, 0.241, 0.8079], ["O", 0.3317, 0.8321, 0.8824], ["O", 0.5721, 0.1235, 0.5972], ["B", 0.6129, 0.1182, 0.889], ["B", 0.5136, 0.6632, 0.6923], ["Al", 0.7753, 0.9808, 0.8069], ["O", 0.5308, 0.2924, 0.5036], ["Al", 0.7657, 0.3716, 0.529], ["O", 0.9849, 0.6689, 0.7266], ["O", 0.8216, 0.5621, 0.9404], ["O", 0.2326, 0.677, 0.9296], ["O", 0.4084, 0.3888, 0.4606], ["O", 0.92, 0.9404, 0.9089], ["Al", 0.7853, 0.7654, 0.8493], ["B", 0.7594, 0.6927, 0.6153], ["O", 0.8536, 0.5072, 0.8655], ["O", 0.7184, 0.5908, 0.6156], ["O", 0.4415, 0.4887, 0.9281], ["O", 0.472, 0.9547, 0.4712], ["O", 0.3536, 0.8783, 0.9626], ["O", 0.6016, 0.2685, 0.6387], ["O", 0.808, 0.4161, 0.7395], ["O", 0.6894, 0.0482, 0.9004], ["O", 0.2614, 0.3244, 0.9016], ["B", 0.6118, 0.1039, 0.6985], ["B", 0.3432, 0.6985, 0.5638], ["O", 0.2502, 0.4209, 0.5491], ["O", 0.3683, 0.942, 0.6805], ["B", 0.3242, 0.6279, 0.7888], ["O", 0.0202, 0.1067, 0.5788], ["B", 0.0657, 0.7405, 0.7338], ["B", 0.2918, 0.9656, 0.6535], ["O", 0.8821, 0.5603, 0.6849], ["O", 0.4093, 0.7217, 0.5931], ["O", 0.5824, 0.4543, 0.7657], ["O", 0.6503, 0.8271, 0.733], ["O", 0.6007, 0.5857, 0.9084], ["O", 0.0584, 0.5808, 0.6559], ["Al", 0.1567, 0.9299, 0.7727], ["O", 0.0439, 0.833, 0.7587], ["B", 0.0101, 0.7258, 0.865], ["B", 0.7098, 0.5589, 0.4842], ["B", 0.4425, 0.951, 0.9562], ["O", 0.0871, 0.6134, 0.9823], ["O", 0.9365, 0.8036, 0.9608], ["O", 0.4916, 0.7948, 0.5023], ["Al", 0.1075, 0.623, 0.932], ["O", 0.9018, 0.4057, 0.5196], ["O", 0.4239, 0.9217, 0.7581], ["B", 0.8859, 0.6504, 0.7107], ["O", 0.1313, 0.6359, 0.5107], ["Al", 0.8387, 0.4196, 0.6932], ["O", 0.3396, 0.2536, 0.4996], ["O", 0.4415, 0.58, 0.704], ["Al", 0.769, 0.9262, 0.9011], ["O", 0.0945, 0.0116, 0.9253], ["B", 0.038, 0.2755, 0.6946], ["Al", 0.2833, 0.9165, 0.5727], ["B", 0.6316, 0.345, 0.6641], ["Al", 0.7108, 0.6579, 0.9277], ["Al", 0.8592, 0.1277, 0.5139], ["B", 0.0728, 0.2066, 0.4818], ["O", 0.1869, 0.1853, 0.5589], ["O", 0.0444, 0.2791, 0.9491], ["O", 0.8686, 0.7142, 0.6214], ["O", 0.0192, 0.503, 0.4771], ["O", 0.7525, 0.2312, 0.5065], ["B", 0.4993, 0.5825, 0.9238], ["Al", 0.5743, 0.4882, 0.8164], ["O", 0.8742, 0.8234, 0.4757], ["B", 0.9041, 0.9103, 0.9535], ["O", 0.7003, 0.8984, 0.4785], ["O", 0.2705, 0.6755, 0.658], ["O", 0.5245, 0.806, 0.7995], ["Al", 0.5717, 0.9086, 0.7617], ["O", 0.5638, 0.3834, 0.6905], ["Al", 0.3382, 0.7666, 0.9252], ["B", 0.6881, 0.7333, 0.7184], ["O", 0.3179, 0.8306, 0.4698], ["O", 0.858, 0.9019, 0.7765], ["O", 0.2409, 0.2509, 0.7816], ["O", 0.6884, 0.7812, 0.6082], ["Al", 0.1384, 0.367, 0.931], ["O", 0.6921, 0.4591, 0.4978], ["B", 0.9358, 0.0309, 0.5778], ["O", 0.5181, 0.382, 0.84], ["O", 0.7364, 0.3921, 0.6588], ["B", 0.4923, 0.1521, 0.947], ["O", 0.9371, 0.9352, 0.5967], ["Al", 0.4924, 0.2467, 0.835], ["B", 0.0114, 0.0022, 0.8985], ["B", 0.4211, 0.8525, 0.4801], ["O", 0.7579, 0.7774, 0.5457], ["O", 0.6697, 0.6759, 0.9761], ["O", 0.1092, 0.7649, 0.8557], ["B", 0.2721, 0.2712, 0.8658], ["O", 0.2533, 0.8769, 0.8042], ["O", 0.1216, 0.2189, 0.7005], ["Al", 0.2126, 0.1077, 0.7019], ["Al", 0.7126, 0.3904, 0.7719], ["B", 0.957, 0.5454, 0.6513], ["O", 0.6353, 0.6049, 0.458], ["O", 0.2392, 0.5127, 0.7233], ["O", 0.8112, 0.3212, 0.8539], ["O", 0.6666, 0.1812, 0.7178], ["O", 0.9544, 0.331, 0.6886], ["Al", 0.7754, 0.4613, 0.6131], ["O", 0.7847, 0.9272, 0.9533], ["O", 0.7704, 0.9107, 0.8494], ["Al", 0.3629, 0.2439, 0.7581], ["O", 0.7995, 0.713, 0.7186], ["O", 0.4557, 0.6847, 0.9386], ["B", 0.9348, 0.4266, 0.4849], ["O", 0.2938, 0.8874, 0.6243], ["O", 0.8922, 0.3851, 0.4507], ["Al", 0.2271, 0.2916, 0.5312], ["Al", 0.3651, 0.373, 0.9353], ["O", 0.4828, 0.2003, 0.784], ["O", 0.9759, 0.1884, 0.4974], ["O", 0.9633, 0.9935, 0.975], ["O", 0.5862, 0.0591, 0.522], ["O", 0.724, 0.4611, 0.8175], ["O", 0.5853, 0.1444, 0.9746], ["B", 0.128, 0.0935, 0.5676], ["O", 0.1173, 0.1379, 0.4542], ["O", 0.7481, 0.7704, 0.899], ["O", 0.8008, 0.6258, 0.4896], ["Al", 0.7485, 0.2137, 0.8317], ["O", 0.4773, 0.7472, 0.6719], ["O", 0.6919, 0.7185, 0.8172], ["O", 0.1803, 0.5797, 0.5829], ["O", 0.526, 0.6196, 0.8172], ["Al", 0.6136, 0.179, 0.4984], ["B", 0.096, 0.5892, 0.4796], ["O", 0.1284, 0.0887, 0.9862], ["O", 0.2592, 0.7756, 0.5545], ["Al", 0.1549, 0.644, 0.6285], ["O", 0.3782, 0.3847, 0.742], ["O", 0.0931, 0.753, 0.604], ["Al", 0.5802, 0.9128, 0.5074], ["O", 0.03, 0.9804, 0.7946], ["O", 0.7408, 0.381, 0.5759], ["O", 0.3193, 0.6907, 0.8207], ["B", 0.7978, 0.4296, 0.8467], ["Al", 0.2439, 0.7918, 0.8476], ["Al", 0.4018, 0.0125, 0.7208], ["B", 0.3013, 0.4694, 0.7503], ["O", 0.1274, 0.6191, 0.4433], ["O", 0.347, 0.1499, 0.7197], ["O", 0.6123, 0.8954, 0.5594], ["O", 0.2469, 0.4151, 0.9621], ["O", 0.8471, 0.0593, 0.5557], ["Al", 0.8613, 0.7324, 0.5173], ["O", 0.6949, 0.2526, 0.7875], ["O", 0.0198, 0.0567, 0.8663], ["O", 0.1675, 0.9901, 0.5635], ["Al", 0.988, 0.1001, 0.8219], ["O", 0.6504, 0.0167, 0.785], ["B", 0.5951, 0.1594, 0.6316], ["O", 0.6331, 0.1506, 0.4494], ["Al", 0.1226, 0.7033, 0.5546], ["O", 0.5466, 0.0402, 0.7239], ["O", 0.9773, 0.7426, 0.5467], ["O", 0.405, 0.9762, 0.5628], ["O", 0.1683, 0.7356, 0.7227], ["O", 0.9993, 0.666, 0.8997], ["O", 0.3126, 0.5173, 0.7862], ["Al", 0.2794, 0.6456, 0.7092], ["O", 0.3467, 0.6927, 0.7565], ["O", 0.6063, 0.084, 0.6612], ["B", 0.4319, 0.3147, 0.4895], ["Al", 0.9568, 0.7976, 0.5954], ["Al", 0.3785, 0.811, 0.7867], ["O", 0.62, 0.6516, 0.705], ["O", 0.9145, 0.4732, 0.627], ["O", 0.1371, 0.2971, 0.4898], ["B", 0.8106, 0.9168, 0.4792], ["B", 0.0615, 0.0296, 0.962], ["O", 0.2, 0.0076, 0.7362], ["O", 0.8413, 0.1072, 0.8189], ["O", 0.9219, 0.7374, 0.8427], ["Al", 0.9254, 0.5369, 0.9058], ["O", 0.3411, 0.5951, 0.5472], ["O", 0.3649, 0.2231, 0.8548], ["B", 0.6866, 0.818, 0.5718], ["B", 0.9649, 0.9002, 0.7771], ["O", 0.4357, 0.2606, 0.9568], ["O", 0.8603, 0.0174, 0.4778], ["Al", 0.5351, 0.0204, 0.568], ["Al", 0.3747, 0.7664, 0.6383], ["O", 0.4125, 0.0593, 0.9544], ["B", 0.5829, 0.7128, 0.8123], ["O", 0.6186, 0.1687, 0.8519]]}, "structure_after_r2scan": {"lattice_angstrom": [[12.219, 0.0, 0.0], [0.0, 12.219, 0.0], [0.0, 0.0, 35.119]], "sites_fractional": [["In", 0.0086, 0.0218, 0.4335], ["In", 0.2557, 0.2615, 0.4449], ["In", 0.9949, 0.5024, 0.4175], ["In", 0.2456, 0.7289, 0.4329], ["In", 0.5266, 0.0305, 0.4257], ["In", 0.7643, 0.2597, 0.4375], ["In", 0.5048, 0.4799, 0.4313], ["In", 0.6944, 0.7359, 0.4464], ["As", 0.1373, 0.3688, 0.3902], ["As", 0.3678, 0.1366, 0.3936], ["As", 0.1243, 0.8742, 0.3953], ["As", 0.3822, 0.616, 0.3906], ["As", 0.6369, 0.3675, 0.389], ["As", 0.8756, 0.1316, 0.3901], ["As", 0.6279, 0.8708, 0.3901], ["As", 0.857, 0.6434, 0.3927], ["In", 0.0039, 0.2517, 0.3473], ["In", 0.2497, 0.0006, 0.35], ["In", 0.9971, 0.7521, 0.3494], ["In", 0.2523, 0.4998, 0.347], ["In", 0.499, 0.2497, 0.3481], ["In", 0.7532, 0.9998, 0.3478], ["In", 0.4998, 0.7494, 0.3474], ["In", 0.753, 0.5055, 0.3479], ["As", 0.125, 0.125, 0.3044], ["As", 0.375, 0.375, 0.3044], ["As", 0.125, 0.625, 0.3044], ["As", 0.375, 0.875, 0.3044], ["As", 0.625, 0.125, 0.3044], ["As", 0.875, 0.375, 0.3044], ["As", 0.625, 0.625, 0.3044], ["As", 0.875, 0.875, 0.3044], ["In", 0.0, 0.0, 0.2609], ["In", 0.25, 0.25, 0.2609], ["In", 0.0, 0.5, 0.2609], ["In", 0.25, 0.75, 0.2609], ["In", 0.5, 0.0, 0.2609], ["In", 0.75, 0.25, 0.2609], ["In", 0.5, 0.5, 0.2609], ["In", 0.75, 0.75, 0.2609], ["As", 0.125, 0.375, 0.2174], ["As", 0.375, 0.125, 0.2174], ["As", 0.125, 0.875, 0.2174], ["As", 0.375, 0.625, 0.2174], ["As", 0.625, 0.375, 0.2174], ["As", 0.875, 0.125, 0.2174], ["As", 0.625, 0.875, 0.2174], ["As", 0.875, 0.625, 0.2174], ["In", 0.0, 0.25, 0.174], ["In", 0.25, 0.0, 0.174], ["In", 0.0, 0.75, 0.174], ["In", 0.25, 0.5, 0.174], ["In", 0.5, 0.25, 0.174], ["In", 0.75, 0.0, 0.174], ["In", 0.5, 0.75, 0.174], ["In", 0.75, 0.5, 0.174], ["As", 0.125, 0.125, 0.1305], ["As", 0.375, 0.375, 0.1305], ["As", 0.125, 0.625, 0.1305], ["As", 0.375, 0.875, 0.1305], ["As", 0.625, 0.125, 0.1305], ["As", 0.875, 0.375, 0.1305], ["As", 0.625, 0.625, 0.1305], ["As", 0.875, 0.875, 0.1305], ["In", 0.9928, 0.0047, 0.0839], ["In", 0.243, 0.2567, 0.0894], ["In", 0.9991, 0.4975, 0.0894], ["In", 0.2568, 0.7458, 0.0867], ["In", 0.5013, 0.9972, 0.0885], ["In", 0.7584, 0.2454, 0.0852], ["In", 0.4996, 0.5016, 0.0854], ["In", 0.7465, 0.7558, 0.0871], ["As", 0.1088, 0.3652, 0.0457], ["As", 0.3739, 0.1316, 0.0494], ["As", 0.1404, 0.8798, 0.0447], ["As", 0.3749, 0.6222, 0.0384], ["As", 0.641, 0.3895, 0.0402], ["As", 0.85, 0.1076, 0.0373], ["As", 0.6082, 0.8643, 0.0435], ["As", 0.8859, 0.6337, 0.0476], ["In", 0.0041, 0.2159, 0.002], ["In", 0.263, 0.0114, 0.0011], ["In", 0.0221, 0.7459, 0.0048], ["In", 0.2171, 0.5091, 0.0057], ["In", 0.5097, 0.2492, 0.0097], ["In", 0.6651, 0.9839, 0.9846], ["In", 0.5083, 0.7312, 0.9898], ["In", 0.7598, 0.5369, 0.9995], ["Al", 0.5866, 0.1199, 0.7676], ["O", 0.0515, 0.4721, 0.9185], ["O", 0.0298, 0.1879, 0.8005], ["Al", 0.477, 0.424, 0.7283], ["B", 0.2568, 0.4954, 0.5699], ["O", 0.5298, 0.8867, 0.9573], ["O", 0.5025, 0.121, 0.9088], ["O", 0.1974, 0.0248, 0.6622], ["O", 0.1535, 0.2538, 0.8461], ["B", 0.1337, 0.2191, 0.8089], ["O", 0.3342, 0.8151, 0.8768], ["O", 0.5523, 0.0937, 0.5988], ["B", 0.5937, 0.0865, 0.8904], ["B", 0.4946, 0.6332, 0.7007], ["Al", 0.7501, 0.9528, 0.8066], ["O", 0.5302, 0.2784, 0.5048], ["Al", 0.7683, 0.3576, 0.5311], ["O", 0.9666, 0.6315, 0.7363], ["O", 0.8113, 0.5441, 0.9409], ["O", 0.2143, 0.6722, 0.9074], ["O", 0.4055, 0.3697, 0.4609], ["O", 0.9071, 0.9253, 0.9074], ["Al", 0.7619, 0.7394, 0.8494], ["B", 0.7459, 0.6708, 0.6168], ["O", 0.8395, 0.473, 0.8672], ["O", 0.7025, 0.5698, 0.6177], ["O", 0.4293, 0.4595, 0.9276], ["O", 0.4821, 0.9364, 0.4722], ["O", 0.3405, 0.847, 0.9584], ["O", 0.5838, 0.2337, 0.6416], ["O", 0.7811, 0.3835, 0.7381], ["O", 0.6715, 0.0205, 0.9041], ["O", 0.2418, 0.3029, 0.9017], ["B", 0.5554, 0.0601, 0.7012], ["B", 0.338, 0.6709, 0.5771], ["O", 0.2503, 0.3915, 0.5583], ["O", 0.3256, 0.8888, 0.6841], ["B", 0.2946, 0.5878, 0.7962], ["O", 0.0097, 0.0726, 0.5684], ["B", 0.0458, 0.7068, 0.7409], ["B", 0.2594, 0.9362, 0.6561], ["O", 0.8601, 0.5396, 0.6919], ["O", 0.3965, 0.7037, 0.6068], ["O", 0.5602, 0.4206, 0.7692], ["O", 0.6285, 0.7933, 0.7401], ["O", 0.5881, 0.5596, 0.9095], ["O", 0.0355, 0.5582, 0.6602], ["Al", 0.1384, 0.8936, 0.777], ["O", 0.0211, 0.8079, 0.7604], ["B", 0.985, 0.712, 0.8642], ["B", 0.7046, 0.5416, 0.4835], ["B", 0.4246, 0.9225, 0.9551], ["O", 0.1105, 0.6185, 0.9768], ["O", 0.9438, 0.7926, 0.958], ["O", 0.5433, 0.7695, 0.4896], ["Al", 0.1007, 0.6118, 0.9265], ["O", 0.9029, 0.3973, 0.522], ["O", 0.3911, 0.8779, 0.7646], ["B", 0.8654, 0.619, 0.7209], ["O", 0.1433, 0.6058, 0.5155], ["Al", 0.8156, 0.3932, 0.6916], ["O", 0.3382, 0.2394, 0.502], ["O", 0.4212, 0.5487, 0.7103], ["Al", 0.7558, 0.901, 0.9012], ["O", 0.0835, 0.9966, 0.9229], ["B", 0.0001, 0.2311, 0.7002], ["Al", 0.2763, 0.8875, 0.5731], ["B", 0.6024, 0.3139, 0.6669], ["Al", 0.697, 0.6341, 0.9281], ["Al", 0.8664, 0.1128, 0.5147], ["B", 0.0717, 0.2058, 0.4832], ["O", 0.1795, 0.1558, 0.5557], ["O", 0.0235, 0.2695, 0.949], ["O", 0.8553, 0.6892, 0.6233], ["O", 0.0075, 0.506, 0.4787], ["O", 0.7563, 0.2164, 0.5088], ["B", 0.4853, 0.5543, 0.9235], ["Al", 0.5563, 0.4536, 0.8199], ["O", 0.8997, 0.8139, 0.4843], ["B", 0.8991, 0.8957, 0.9516], ["O", 0.7236, 0.8915, 0.479], ["O", 0.2499, 0.6558, 0.6663], ["O", 0.5004, 0.7702, 0.8051], ["Al", 0.5386, 0.8762, 0.7639], ["O", 0.5328, 0.3452, 0.6939], ["Al", 0.3341, 0.7465, 0.9194], ["B", 0.6678, 0.6984, 0.7276], ["O", 0.3498, 0.7888, 0.4713], ["O", 0.8369, 0.8804, 0.7764], ["O", 0.2149, 0.2164, 0.7828], ["O", 0.6772, 0.7602, 0.608], ["Al", 0.1238, 0.3514, 0.9314], ["O", 0.6972, 0.4421, 0.4984], ["B", 0.9264, 0.9949, 0.5722], ["O", 0.5055, 0.3458, 0.8443], ["O", 0.7017, 0.3713, 0.6609], ["B", 0.4739, 0.128, 0.9477], ["O", 0.9318, 0.9041, 0.5934], ["Al", 0.4699, 0.2134, 0.8383], ["B", 0.9998, 0.9842, 0.8961], ["B", 0.4514, 0.8248, 0.4762], ["O", 0.7624, 0.7598, 0.5481], ["O", 0.6566, 0.6565, 0.9763], ["O", 0.0756, 0.7692, 0.8566], ["B", 0.2485, 0.2476, 0.8661], ["O", 0.2257, 0.8365, 0.8096], ["O", 0.0799, 0.1718, 0.7093], ["Al", 0.187, 0.0783, 0.7079], ["Al", 0.6924, 0.3605, 0.7728], ["B", 0.934, 0.5227, 0.6593], ["O", 0.628, 0.5762, 0.4562], ["O", 0.2189, 0.48, 0.7278], ["O", 0.7917, 0.2879, 0.8559], ["O", 0.6162, 0.136, 0.7194], ["O", 0.9204, 0.2876, 0.6909], ["Al", 0.7517, 0.4379, 0.6169], ["O", 0.7786, 0.9009, 0.9534], ["O", 0.7467, 0.8845, 0.8496], ["Al", 0.3397, 0.2094, 0.7611], ["O", 0.7792, 0.6778, 0.7316], ["O", 0.4362, 0.6543, 0.9374], ["B", 0.9318, 0.4209, 0.4869], ["O", 0.271, 0.8722, 0.6243], ["O", 0.8915, 0.3791, 0.4525], ["Al", 0.2258, 0.2716, 0.5343], ["Al", 0.349, 0.3472, 0.9344], ["O", 0.4586, 0.1679, 0.7878], ["O", 0.9738, 0.1878, 0.4978], ["O", 0.9529, 0.9846, 0.9726], ["O", 0.5855, 0.045, 0.5232], ["O", 0.7075, 0.4285, 0.8191], ["O", 0.5686, 0.1233, 0.9742], ["B", 0.1213, 0.0618, 0.5614], ["O", 0.117, 0.1397, 0.4547], ["O", 0.7329, 0.7467, 0.8998], ["O", 0.7849, 0.6221, 0.4888], ["Al", 0.7269, 0.1838, 0.8328], ["O", 0.4583, 0.7221, 0.6833], ["O", 0.6684, 0.6818, 0.8203], ["O", 0.1707, 0.5486, 0.5907], ["O", 0.503, 0.5831, 0.8226], ["Al", 0.6164, 0.167, 0.5011], ["B", 0.0985, 0.5769, 0.4833], ["O", 0.1175, 0.0828, 0.9827], ["O", 0.2566, 0.7419, 0.5611], ["Al", 0.1396, 0.619, 0.6354], ["O", 0.3553, 0.3508, 0.7467], ["O", 0.0829, 0.7251, 0.6083], ["Al", 0.6004, 0.904, 0.5062], ["O", 0.0103, 0.9634, 0.7916], ["O", 0.7355, 0.3617, 0.5774], ["O", 0.285, 0.6477, 0.8285], ["B", 0.7814, 0.3967, 0.8486], ["Al", 0.2176, 0.7549, 0.8563], ["Al", 0.3533, 0.9622, 0.7271], ["B", 0.2765, 0.434, 0.7554], ["O", 0.1292, 0.6116, 0.4472], ["O", 0.323, 0.1142, 0.7233], ["O", 0.6123, 0.8754, 0.5575], ["O", 0.235, 0.3954, 0.962], ["O", 0.8355, 0.0233, 0.551], ["Al", 0.8629, 0.7131, 0.5187], ["O", 0.6745, 0.2215, 0.788], ["O", 0.0079, 0.0362, 0.8635], ["O", 0.1635, 0.9595, 0.5582], ["Al", 0.9646, 0.0783, 0.8202], ["O", 0.6219, 0.9861, 0.7865], ["B", 0.5581, 0.1276, 0.6345], ["O", 0.6348, 0.1414, 0.4517], ["Al", 0.1199, 0.6687, 0.56], ["O", 0.5023, 0.9848, 0.7249], ["O", 0.975, 0.7006, 0.5497], ["O", 0.3996, 0.9399, 0.5606], ["O", 0.149, 0.7015, 0.7309], ["O", 0.9825, 0.6452, 0.8976], ["O", 0.2815, 0.4769, 0.7922], ["Al", 0.262, 0.6144, 0.7165], ["O", 0.3238, 0.6532, 0.7649], ["O", 0.537, 0.0529, 0.6634], ["B", 0.4303, 0.2982, 0.4912], ["Al", 0.9478, 0.7654, 0.5965], ["Al", 0.3528, 0.7719, 0.7963], ["O", 0.602, 0.617, 0.7126], ["O", 0.8853, 0.4406, 0.6391], ["O", 0.1375, 0.2945, 0.4926], ["B", 0.8363, 0.9035, 0.4816], ["B", 0.0512, 0.0199, 0.9592], ["O", 0.1951, 0.9671, 0.7402], ["O", 0.8181, 0.078, 0.8191], ["O", 0.8967, 0.7105, 0.8416], ["Al", 0.9129, 0.5162, 0.9057], ["O", 0.3433, 0.5642, 0.5628], ["O", 0.3394, 0.195, 0.8559], ["B", 0.6846, 0.7981, 0.572], ["B", 0.9437, 0.8803, 0.7766], ["O", 0.4185, 0.2351, 0.9565], ["O", 0.8806, 0.0072, 0.4765], ["Al", 0.525, 0.9939, 0.5672], ["Al", 0.3541, 0.7581, 0.651], ["O", 0.394, 0.0325, 0.9569], ["B", 0.5585, 0.6776, 0.8167], ["O", 0.5992, 0.1342, 0.8532]]}, "definitions": "The barrier for holes is the channel's valence edge less the insulator's, and that for electrons is the insulator's conduction edge less the channel's. By our own rule, the glass's valence edge passes over one filled level for every 20 anions, which in oxides usually puts it 0.2 to 0.7 eV under the highest, and with nitrogen can put it further. Its conduction edge passes over up to as many empty levels that are spread over fewer than ten atoms.", "run_times": ["r²SCAN and HSE06 on the channel's crystal in our DFT code (8 atoms): 52 s on 16 vCPUs (AMD EPYC).", "melt, quench and vibrations of the glass with PET-MAD, 6 runs (130 atoms): 977 to 2,703 s each on 4 vCPUs (AMD EPYC, Intel Xeon).", "r²SCAN relaxation of the glass in our DFT code, 6 runs (130 atoms): 220 to 573 s each on 16 vCPUs (AMD EPYC, Intel Xeon).", "levels of the glass in our DFT code, once with HSE06 and twice with dielectric-dependent PBE0, 6 runs (130 atoms): 246 to 554 s each on 16 vCPUs (AMD EPYC, Intel Xeon).", "melt and quench of the insulator on the channel with PET-MAD, 10 runs (290 atoms): 828 to 1,614 s each on 16 vCPUs (AMD EPYC, Intel Xeon).", "r²SCAN relaxation of the stack in our DFT code, 10 runs (290 atoms): 211 to 567 s each on 16 vCPUs (AMD EPYC, Intel Xeon)."]}